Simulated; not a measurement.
{"formula": "YCuO3", "space_group": "P6_3cm", "property": "orbital make-up of the electronic states", "method": {"name": "r²SCAN, with Löwdin's projections of the states", "program": "our DFT code", "known_error": "In our tests on 61 crystals, our DFT code and VASP agreed within 0.05 eV on a centre and 1 point on a share nine times in ten, but another choice of orbitals often changes a share by 10 to 60% of itself, and typically moves a centre by 0.1 eV, or by 0.3 for an early metal's d and 0.7 for a metal's p."}, "notes": ["Our DFT code projects the states on free atoms' orbitals, made orthogonal by Löwdin's method, and our own script averages over energy, so counts and shares are approximate.", "A shell's centre is the mean energy of the middle 80% of its filled states, over all its element's atoms, and its marks are the means around their 10% and 90% points. Its count includes its share of the bonds, so a formally empty shell has one too.", "What a shell has below the lowest energy that is counted, as in the 2s bands of N, O and F, is left out, so its count can be short.", "Energies are from the Fermi level, and states are counted down to −12 eV. A shell may have gaps between its marks, so its centre is a mean and needn't be a level. Weight in a distant band can pull a mark far out, and the centre too.", "Densities of states are of both spins, and are converged to about 5%, except beside narrow peaks and in dips. Those at the Fermi level are averaged over about 0.1 eV, so beside a steep edge they take in its tail.", "The rest of the states lies in shells that aren't named, such as most elements' outer s, or in no orbital, as between the atoms. Most metals' empty p shells aren't projected on, so their neighbours' counts and shares take in part of that weight.", "The d shell of Y is wide enough to take in part of the neighbours' states, so its weight in the filled states and at the Fermi level can be too high."], "caution": "The crystal's structure or ground state is in some doubt; see the notes after the results.", "values": {"filled_shells": {"Y 4d": {"electrons_per_atom": 1.1, "centre_eV": -3.58, "lower_mark_eV": -5.4, "upper_mark_eV": -1.5}, "Cu 3d": {"electrons_per_atom": 9.1, "centre_eV": -3.14, "lower_mark_eV": -5.0, "upper_mark_eV": -1.2}, "O 2p": {"electrons_per_atom": 4.9, "centre_eV": -3.06, "lower_mark_eV": -5.2, "upper_mark_eV": -1.2}}, "states_at_the_fermi_level_per_eV_per_atom": 0.15, "mean_states_per_eV_per_atom_in_ranges_from_the_fermi_level": {"−1.5 to 0 eV": 0.66, "−0.3 to 0 eV": 0.15, "0 to 0.3 eV": 0.17, "0 to 1.5 eV": 0.27}, "shares_at_the_fermi_level_percent": {"O 2p": 56, "Cu 3d": 40, "Y 4d": 1, "the rest": 2}, "states_at_the_fermi_level_per_eV_per_atom_of_its_element": {"Y 4d": 0.007, "Cu 3d": 0.3, "O 2p": 0.14}}, "structure": {"cell": {"a": 6.195, "c": 10.995}, "sites": [["Y", "2a", 0, 0, 0], ["Y", "4b", "1/3", "2/3", 0.0369], ["Cu", "6c", 0.3335, 0, 0.2719], ["O", "2a", 0, 0, 0.2883], ["O", "4b", "1/3", "2/3", 0.259], ["O", "6c", 0.3138, 0, 0.1085], ["O", "6c", 0.3523, 0, 0.4357]], "relaxed_in": "r²SCAN", "starting_structure": "a calculated one from the Alexandria database"}, "ground_state": {"method": "r²SCAN", "program": "our DFT code", "energy_above_hull_meV_per_atom": 70, "magnetic_order": "none"}, "notes_on_the_results": {"notes": ["Within 1.5 eV of the Fermi level the density of states, per eV and atom and averaged over about 0.1 eV, is highest (1.89) at −1.30 eV. It stays above half of that from −1.93 to −1.07 eV, which reaches beyond those 1.5 eV. Within 1.5 eV of the Fermi level it is lowest (0.000) at the upper end of that range.", "The remaining notes are on the crystal's structure and ground state.", "Another structure of this formula, one from Alexandria in space group Pbcm, lies 62 meV per atom below the crystal.", "The ground state's bands, in r²SCAN, touch or overlap only slightly, and that functional can close a real gap."]}, "run_times": {"this_property": ["Our DFT code, r²SCAN single point with density of states (30 atoms, 196 k-points, 864-point k-mesh for the density of states): 81 s on 16 vCPUs (AMD EPYC)."]}}